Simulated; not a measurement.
{"formula": "Sr2YCu2GaO7", "space_group": "Ima2", "property": "surface energy and band edges", "of": {"face": "(3 0 1)", "terminations": ["Cu (out of CuGa), with SrO2 at 1.00 Å, Y (out of YO) at 1.25 Å, 3 O (out of SrO3) at 1.51 Å and CuGa at 2.18 Å beneath it as cut", "Sr (out of SrO3), with O (out of YO) at 0.23 Å, O at 0.83 Å, Cu at 1.14 Å, Ga (out of CuGa) at 1.48 Å, SrO3 at 2.16 Å and YO at 2.41 Å beneath it as cut"]}, "method": {"name": "r²SCAN on a slab", "program": "dft"}, "notes": ["The cut isn't flat, but goes round some atoms.", "The cut breaks 15.7 Sr–O (2.62 to 2.88 Å), 6.5 Cu–O (1.92 to 2.41 Å), 5.2 Y–O (2.36 to 2.43 Å) and 1.3 Ga–O (1.90 Å) bonds per nm², for the two new faces together.", "The slab's two sides differ, so its energy and stress are their means, and any pair of numbers is in the order of the terminations.", "The slab is bare and stoichiometric. A learned potential (PET-OMat) chose its cut.", "The remaining notes are on the crystal's structure and ground state.", "r²SCAN can choose the wrong magnetic order, or give one to a crystal that really has none."], "caution": "Some of these results are doubtful; see the notes after them.", "structure": {"cell": {"a": 22.901, "b": 5.462, "c": 5.369}, "sites": [["Sr", "8c", 0.1508, 0.0151, 0], ["Y", "4a", 0, 0, 0.0025], ["Cu", "8c", 0.0713, 0.5007, 0.0029], ["Ga", "4b", 0.25, 0.5699, 0.96], ["O", "4b", 0.25, 0.617, 0.6096], ["O", "8c", 0.062, 0.2466, 0.2497], ["O", "8c", 0.0644, 0.7474, 0.2556], ["O", "8c", 0.176, 0.0416, 0.5241]], "relaxed_in": "r²SCAN", "starting_structure": "a calculated one from the Materials Project", "slab": {"atoms": 130, "thickness_A": 22.0, "surface_cell": {"a": 5.46, "b": 14.26, "gamma": 101.0}}}, "values": {"mean_surface_energy_J_per_m2": null, "ionisation_energy_eV": null, "electron_affinity_eV": null}, "ground_state": {"method": "r²SCAN", "program": "dft", "energy_above_hull_meV_per_atom": 0, "magnetic_order": "antiferromagnetic"}, "notes_on_the_results": {"notes": ["As cut, the slab has an electric field inside, from a polar cut or from charge that passes between its sides, and it wasn't relaxed. Another termination of this face needn't have one. Such a field tilts a slab's levels, and makes its energy depend on its thickness. So its figures are unreliable, and none is given as a value.", "The remaining notes are on the crystal's structure and ground state.", "Without a U, the gap in r²SCAN of a compound with moments on an open d shell can be several times too narrow."], "on_the_method": {"known_error": "None applies, since it gives no value."}}, "run_times": {"this_property": ["The learned potential PET-OMat, first guess at the structure, which DFT may not use (26 atoms): 9 s on 4 vCPUs (AMD EPYC).", "The learned potential PET-OMat, screening and relaxations of candidate slabs, 7 runs: from 68 s (at most 96 atoms, 1 face) to 9.8 min (at most 200 atoms, 8 faces) on 16 vCPUs, summing to 21 min.", "r²SCAN single point, 30 runs (spin-polarised): from 28 s (26 atoms, 108 k-points) to 24 min (104 atoms, 32 k-points, cell with vacuum) on 16 vCPUs, summing to 3.2 h.", "r²SCAN single point, 7 runs (spin-polarised, cell with vacuum): from 14 min to 50 min (both of those: 130 atoms, 40 k-points) on 32 vCPUs (Intel Xeon), summing to 3.1 h.", "r²SCAN relaxation in a fixed cell, 6 runs (spin-polarised, cell with vacuum): from 2.3 min (78 atoms, 10 k-points, 7 steps) to 12 min (104 atoms, 15 k-points, 5 steps) on 16 vCPUs, summing to 41 min.", "r²SCAN relaxation in a fixed cell, 3 runs (spin-polarised, cell with vacuum): from 18 min (130 atoms, 21 k-points, 6 steps) to 26 min (156 atoms, 15 k-points, 5 steps) on 32 vCPUs (Intel Xeon), summing to 63 min.", "HSE06 single point with band energies (26 atoms, 25 k-points, bands at 5 k-points, spin-polarised): 88 s on 16 vCPUs (AMD EPYC).", "r²SCAN single point with band energies (26 atoms, 25 k-points, bands at 1 k-point, spin-polarised): 47 s on 4 vCPUs (Intel Xeon).", "r²SCAN single point with band energies (156 atoms, 32 k-points, bands at 17 k-points, spin-polarised, cell with vacuum): 38 min on 32 vCPUs (Intel Xeon).", "r²SCAN single point with band energies (26 atoms, 64 k-points, bands at 1 k-point, spin-polarised): 16 s on 16 vCPUs (AMD EPYC).", "HSE06 single point, 2 runs (78 atoms, 8 k-points, spin-polarised, cell with vacuum): 20 to 22 min each on 16 vCPUs (AMD EPYC).", "HSE06 single point (104 atoms, 6 k-points, spin-polarised, cell with vacuum): 22 min on 32 vCPUs (Intel Xeon).", "Together these used 242 vCPU-hours.", "These runs were for 8 cuts of its faces together."]}}